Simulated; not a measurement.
{"formula": "MgPd2Al2", "space_group": "P4/mbm", "property": "optical response and colour of a metal", "method": {"name": "r²SCAN", "program": "dft", "known_error": "In our tests on 21 metals, its reflectance near 633 nm missed the measured one by 4 percentage points in the median, but by 19 to 28 in copper, TiN and AuAl₂, and in an earlier test by 38 in VN."}, "notes": ["The spectrum is that of independent particles, without local fields or spin–orbit coupling. The free electrons' damping isn't calculated, but taken as 0.1 eV. The transitions between bands are smeared by 0.1 eV, and their lifetimes, which would smooth peaks and dips, are left out.", "A reflectance is a flat surface's at normal incidence, and the colour is that of its mirror reflection in daylight. They and ε are means over polarisations. The film is free-standing and has that mean ε, and the sunlight is AM1.5G. The sphere is far smaller than the wavelength, and a value for a range is a mean over photon energy.", "The lowest plasmon is taken as the first energy at which ε₁ rises through zero with an ε₂ under 2, or under 5 if that zero is sharp. The strongest peak of energy loss can lie far higher. Over 8 eV ε₁ often grazes zero, so the plasmon can be many eV wide, and another zero could have counted. Its energy hasn't been tested against measurement."], "structure": {"cell": {"a": 7.223, "c": 3.012}, "sites": [["Mg", "2a", 0, 0, 0], ["Pd", "4g", 0.1479, 0.6479, 0], ["Al", "4h", 0.3533, 0.8533, 0.5]], "relaxed_in": "r²SCAN", "starting_structure": "a calculated one from the Alexandria database"}, "values": {"unscreened_plasma_energy_of_free_electrons_eV": 5.14, "least_unscreened_plasma_energy_over_polarisations_eV": 4.97, "polarisation_of_plasmon_and_onset": "none, as they are those of the mean ε", "lowest_plasmon_eV": 16.09, "interband_onset_eV": null, "reflectance_percent": {"450 nm": 59, "550 nm": 60, "633 nm": 56, "650 nm": 56}, "permittivity_at_633_nm": {"ε1": -2.8, "ε2": 21}, "interband_ε2": {"0.5 eV": 46, "0.75 eV": 20, "1 eV": 19, "1.25 eV": 25, "1.5 eV": 28, "2 eV": 21, "3 eV": 12, "5 eV": 4.8}, "plasmonic_quality_−ε1/ε2_at_633_nm": 0.14, "colour_CIELAB": {"L*": 81, "a*": -3, "b*": 0, "C*": 3}, "sunlight_absorbed_by_an_opaque_piece_percent": 38, "daylight_through_a_10_nm_film_percent": 20, "width_of_hyperbolic_range_eV": 0.0, "absorption_of_a_small_sphere_in_water_um2_per_um3": {"400 to 700 nm": 14, "700 to 1350 nm": 6.4}, "mean_interband_ε2_from_800_to_2500_nm": 24}, "ground_state": {"method": "r²SCAN", "program": "dft", "energy_above_hull_meV_per_atom": 35, "magnetic_order": "none"}, "notes_on_the_results": {"notes": ["The free electrons' plasma energy is 5.14 eV (5.0 across c and 5.5 along c). The mean ε₁ first rises through zero at 1.11 eV, but with an ε₂ of 23 that is too damped to count as a plasmon. The lowest zero that is sharp, or has little loss, is the plasmon at 16.09 eV.", "Up to 8 eV, the mean ε₂ of the transitions between bands has a local peak of 29 at 1.6 eV. It is already over 1 at 0.3 eV, the lowest energy that is looked at, so no onset is given. A clear window, in which it stays under 1 just above the plasmon, is looked for only where the plasmon lies under 5 eV.", "At 633 nm, by axis, ε is −8.9 + 26i across c and 9.3 + 11i along c. Depending on the polarisation, it reflects 65% across c and 38% along c, a contrast of 27 points.", "Between 0.5 and 5 eV, a small sphere of it in water absorbs with its most prominent peak at 1.44 eV, where its cross-section for each volume is 11 μm² per μm³ and ε is −3.3 + 5.9i for the polarisation that absorbs most. By 5 eV that cross-section has risen further, to 92. The sphere's plasmon needs ε₁ near −3.5 and a small ε₂.", "From 1.59 eV to 2.62 eV, ε₁ is negative for one polarisation and positive for another, and that is the widest of several such stretches. But to count as hyperbolic it has to be larger in size than ε₂ in both, and no such range is 0.05 eV wide. Within that stretch it comes nearest at 1.88 eV, where ε is −10 + 28i across c and 6.5 + 9.2i along c."]}, "run_times": {"this_property": ["r²SCAN single point with independent-particle optics (10 atoms, 400 k-points, 200-point k-mesh for the optics, 122 bands, k·p interpolation between the k-points): 67 s on 4 vCPUs (AMD EPYC)."]}}